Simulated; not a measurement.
{"formula": "ZrInGa2", "space_group": "P4/mmm", "property": "relaxed structure and formation energy", "method": {"name": "r²SCAN", "program": "dft", "known_error": "On alloys and other crystals with few anions or none in our tests, it missed measured formation enthalpies by 0.05 eV per atom and volumes by 1.5% on average. Its competing phases and elements may have used any of our builds. Put on one zero, their energies agreed within 0.13 meV per atom in nine of ten, but about one magnetic run in fifty ended in another state."}, "notes": ["A learned potential took the relaxation's first steps, and DFT finished it. No distortion of lower symmetry was looked for, except any that an order of spins or orbitals brings, so the crystal may be unstable against one.", "The hull is built from a list of measured and predicted phases of these elements, in the same method. Most of those were relaxed by a learned potential and then loosely by DFT, which in a few left the potential's cell as it was.", "In our tests the cohesive energies of 22 transition metals missed by 0.4 eV per atom on average, and a compound carries its elements' errors in proportion.", "The states at the Fermi level are averaged over about 0.1 eV.", "The formation energy is relative to ω-Zr (lower in r²SCAN than its usual form), tetragonal In and α-Ga.", "Our list of phases has no other structure of this formula, so none was compared."], "caution": "Some of these results are doubtful; see the notes after them.", "structure": {"cell": {"a": 4.331, "c": 4.029}, "sites": [["Zr", "1a", 0, 0, 0], ["In", "1c", 0.5, 0.5, 0], ["Ga", "2e", 0, 0.5, 0.5]], "relaxed_in": "r²SCAN", "before_relaxation": {"source": "a calculated one from the Alexandria database", "space_group": "P4/mmm", "cell": {"a": 4.336, "c": 4.112}, "sites": [["Zr", "1a", 0, 0, 0], ["In", "1c", 0.5, 0.5, 0], ["Ga", "2e", 0, 0.5, 0.5]]}}, "values": {"formation_energy_eV_per_atom": -0.382, "energy_above_hull_meV_per_atom": 99, "cohesive_energy_eV_per_atom": 3.82, "band_gap_eV": 0.0, "states_at_fermi_level_per_eV_per_atom": 0.4, "unenhanced_sommerfeld_coefficient_mJ_per_K2_per_mol_of_atoms": 0.94, "density_g_per_cm3": 7.59, "volume_Å3_per_atom": 18.9, "magnetic_order": "none", "dimensions_of_bonding": 3, "is_polar": false, "nearest_neighbours_Å": {"In–Ga": 2.96, "Zr–Ga": 2.96}, "neighbours": {"Zr": "8 Ga at 2.96 Å and 4 In at 3.06 Å [cuboctahedron]", "In": "8 Ga at 2.96 Å and 4 Zr at 3.06 Å [cuboctahedron]", "Ga": "4 Zr at 2.96 Å, 4 In at 2.96 Å and 4 Ga at 3.06 Å [cuboctahedron]"}, "lowest_mixture_of_other_formulas": [{"formula": "ZrGa2", "space_group": "Imma", "share_of_atoms": 0.75, "formation_energy_eV_per_atom": -0.642, "structure_is_from": "our own calculations"}, {"formula": "In", "share_of_atoms": 0.25}], "energy_above_that_mixture_meV_per_atom": 99}, "notes_on_the_results": {"notes": ["In a separate calculation of its elastic constants at 0 K, a strain lowered the structure's energy, so it came out mechanically unstable. These values are for it undistorted.", "The ZrGa₂ in the mixture lies 26 meV per atom below a measured form, which is in space group Cmmm (COD 1522709).", "No lower state came from starting with parallel or opposed spins."]}, "run_times": {"relaxation_and_ground_state": ["The learned potential PET-MAD, first guess at the structure, which DFT may not use (4 atoms): 13 s on 4 vCPUs (Intel Xeon).", "r²SCAN single point, 8 runs: from 5 s (4 atoms, 384 k-points, light settings) to 14 s (8 atoms, 192 k-points, spin-polarised, light settings) on 4 vCPUs, summing to 68 s.", "r²SCAN relaxation (4 atoms, 490 k-points, 5 steps): 12 s on 4 vCPUs (AMD EPYC).", "r²SCAN relaxation (4 atoms, 2,662 k-points, 5 steps): 8 s on 16 vCPUs (Intel Xeon).", "r²SCAN single point with band energies (4 atoms, 588 k-points, bands at 270 k-points): 9 s on 4 vCPUs (AMD EPYC).", "Together these used 8.9 vCPU-minutes."]}}